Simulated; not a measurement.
{"formula": "Zr3Al", "space_group": "Pm-3n", "property": "optical response and colour of a metal", "method": {"name": "r²SCAN", "program": "dft", "known_error": "In our tests on 21 metals, its reflectance near 633 nm missed the measured one by 4 percentage points in the median, but by 19 to 28 in copper, TiN and AuAl₂, and in an earlier test by 38 in VN."}, "notes": ["The spectrum is that of independent particles, without local fields or spin–orbit coupling. The free electrons' damping isn't calculated, but taken as 0.1 eV. The transitions between bands are smeared by 0.1 eV, and their lifetimes, which would smooth peaks and dips, are left out.", "A reflectance is a flat surface's at normal incidence, and the colour is that of its mirror reflection in daylight. They and ε are means over polarisations. The film is free-standing and has that mean ε, and the sunlight is AM1.5G. The sphere is far smaller than the wavelength, and a value for a range is a mean over photon energy. The dip is the lowest clear local minimum from 390 to 750 nm, and its place is only rough.", "These are the figures of the magnetic order that is given, and can change much with that order. The plasma energy and colour can be far off if the moments are false.", "The lowest plasmon is taken as the first energy at which ε₁ rises through zero with an ε₂ under 2, or under 5 if that zero is sharp. The strongest peak of energy loss can lie far higher. Over 8 eV ε₁ often grazes zero, so the plasmon can be many eV wide, and another zero could have counted. Its energy hasn't been tested against measurement."], "caution": "The crystal's structure or ground state is in some doubt; see the notes after the results.", "values": {"unscreened_plasma_energy_of_free_electrons_eV": 3.52, "lowest_plasmon_eV": 15.77, "interband_onset_eV": null, "reflectance_percent": {"450 nm": 64, "550 nm": 59, "633 nm": 64, "650 nm": 63}, "permittivity_at_633_nm": {"ε1": -8.2, "ε2": 25}, "dip_in_reflectance": {"wavelength_nm": 530, "reflectance_percent": 58}, "interband_ε2": {"0.5 eV": 114, "0.75 eV": 60, "1 eV": 49, "1.25 eV": 45, "1.5 eV": 28, "2 eV": 24, "3 eV": 12, "5 eV": 7.0}, "plasmonic_quality_−ε1/ε2_at_633_nm": 0.33, "colour_CIELAB": {"L*": 82, "a*": 4, "b*": -1, "C*": 4}, "sunlight_absorbed_by_an_opaque_piece_percent": 34, "daylight_through_a_10_nm_film_percent": 21, "absorption_of_a_small_sphere_in_water_um2_per_um3": {"400 to 700 nm": 15, "700 to 1350 nm": 4.0}, "mean_interband_ε2_from_800_to_2500_nm": 54}, "structure": {"cell": {"a": 5.543}, "sites": [["Zr", "6c", 0.25, 0, 0.5], ["Al", "2a", 0, 0, 0]], "relaxed_in": "r²SCAN", "starting_structure": "a calculated one from the Alexandria database"}, "ground_state": {"method": "r²SCAN", "program": "dft", "energy_above_hull_meV_per_atom": 53, "magnetic_order": "ferromagnetic", "kind_of_order_is_decided_in_this_method": false}, "notes_on_the_results": {"notes": ["The mean ε₁ first rises through zero at 5.43 eV, but with an ε₂ of 6.0 that is too damped to count as a plasmon. The lowest zero that is sharp, or has little loss, is the plasmon at 15.77 eV.", "Up to 8 eV, the mean ε₂ of the transitions between bands has local peaks of 7.9 at 6.1 eV and 6.7 at 7.4 eV. It is already over 1 at 0.3 eV, the lowest energy that is looked at, so no onset is given. A clear window, in which it stays under 1 just above the plasmon, is looked for only where the plasmon lies under 5 eV.", "The absorption of a small sphere of it in water has no strong, clear peak between 0.5 and 5 eV, but rises to 65 μm² per μm³ by 5 eV. The sphere's plasmon needs ε₁ near −3.5 and a small ε₂.", "The remaining notes are on the crystal's structure and ground state.", "The crystal lies 53 meV per atom above another structure of this formula, one from the Materials Project in space group Pm-3m.", "The magnetic order is undecided, since the lowest states are too close to rank with confidence. DFT often gives a metal weak moments that the real one lacks, so this one's may not be real."]}, "run_times": {"this_property": ["r²SCAN single point with independent-particle optics (8 atoms, 500 k-points, 121 bands, k·p interpolation between the k-points, spin-polarised): 2.0 min on 4 vCPUs (Intel Xeon)."]}}